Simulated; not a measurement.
{"formula": "Mo3N2", "space_group": "R-3m", "property": "band gap", "method": {"name": "HSE06, without phonons or spin–orbit coupling", "program": "dft", "known_error": "In our tests HSE06 closed several narrow gaps, of up to 0.3 eV, and an optical one of 0.75 eV. A zero can also be false where the real crystal has a lower symmetry."}, "notes": ["The calculation keeps the crystal's symmetry, so it could miss a gap that needs orbitals or charges to order, or atoms to pair."], "structure": {"cell": {"a": 2.851, "c": 23.88}, "sites": [["Mo", "3a", 0, 0, 0], ["Mo", "6c", 0, 0, 0.1178], ["N", "6c", 0, 0, 0.2724]], "relaxed_in": "r²SCAN", "starting_structure": "a calculated one from the Open Quantum Materials Database"}, "values": {"band_gap_eV": 0.0}, "ground_state": {"method": "r²SCAN", "program": "dft", "energy_above_hull_meV_per_atom": 15, "band_gap_eV": 0.0, "magnetic_order": "none"}, "run_times": {"this_property": ["HSE06 single point with band energies (5 atoms, 432 k-points, bands at 4 k-points): 26 s on 16 vCPUs (AMD EPYC).", "HSE06 single point (5 atoms, 432 k-points): 26 s on 16 vCPUs (Intel Xeon).", "Together these used 14 vCPU-minutes."]}}